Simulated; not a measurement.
{"formula": "Y2AuSi3", "space_group": "Fmmm", "property": "relaxed structure and formation energy", "method": {"name": "r²SCAN", "program": "our DFT code", "known_error": "On alloys and other crystals with few anions or none in our tests, it missed measured formation enthalpies by 0.05 eV per atom and volumes by 1.5% on average. Its competing phases and elements may have used one too. Put on one zero, their energies agreed within 0.13 meV per atom in nine of ten, but about one magnetic run in fifty ended in another state."}, "notes": ["A learned potential took the relaxation's first steps, and DFT finished it. No distortion of lower symmetry was looked for, except any that an order of spins or orbitals brings, so the crystal may be unstable against one.", "The values with spin–orbit coupling rest on a further run, with no atom moved. All the others leave it out. In our tests on six compounds, our DFT code and VASP differed by 0.01 eV per atom on average in the coupling's effect on the formation energy.", "The hull is built from a list of measured and predicted phases of these elements, in the same method. Most of those were relaxed by a learned potential and then loosely by DFT, which in a few left the potential's cell as it was.", "In our tests the cohesive energies of 22 transition metals missed by 0.4 eV per atom on average, and a compound carries its elements' errors in proportion.", "The states at the Fermi level are averaged over about 0.1 eV.", "A label such as Y1 counts that element's sites, in the structure's order.", "The formation energy is relative to hcp Y (ferromagnetic in r²SCAN, unlike the real metal; the moments lower it by about 40 meV per atom), fcc Au and diamond Si.", "Our list of phases has no other structure of this formula, so none was compared."], "structure": {"cell": {"a": 8.143, "b": 8.267, "c": 14.129}, "sites": [["Y", "8f", 0.25, 0.25, 0.25], ["Y", "8h", 0, 0.2433, 0], ["Au", "8i", 0, 0, 0.3331], ["Si", "8i", 0, 0, 0.1639], ["Si", "16n", 0.247, 0, 0.082]], "relaxed_in": "r²SCAN", "before_relaxation": {"source": "a calculated one from the Open Quantum Materials Database", "space_group": "Fmmm", "cell": {"a": 8.198, "b": 8.22, "c": 14.197}, "sites": [["Y", "8f", 0.25, 0.25, 0.25], ["Y", "8h", 0, 0.2426, 0], ["Au", "8i", 0, 0, 0.3333], ["Si", "8i", 0, 0, 0.1634], ["Si", "16n", 0.2465, 0, 0.0819]]}}, "values": {"formation_energy_eV_per_atom": -0.846, "energy_above_hull_meV_per_atom": 0, "cohesive_energy_eV_per_atom": 5.12, "band_gap_eV": 0.0, "states_at_fermi_level_per_eV_per_atom": 0.32, "unenhanced_sommerfeld_coefficient_mJ_per_K2_per_mol_of_atoms": 0.75, "density_g_per_cm3": 6.41, "volume_Å3_per_atom": 19.82, "magnetic_order": "none", "formation_energy_with_spin_orbit_eV_per_atom": -0.864, "band_gap_with_spin_orbit_eV": 0.0, "states_at_fermi_level_with_spin_orbit_per_eV_per_atom": 0.31, "dimensions_of_bonding": 3, "is_polar": false, "nearest_neighbours_Å": {"Si–Si": 2.32, "Au–Si": 2.38, "Y–Si": 3.07, "Y–Au": 3.13}, "neighbours": {"Y1": "4 Au at 3.13 Å and 8 Si at 3.15 Å", "Y2": "10 Si (6 at 3.07 and 4 at 3.18 Å) and 2 Au at 3.17 Å", "Au": "3 Si (2 at 2.38 and 1 at 2.39 Å) and 6 Y (4 at 3.13 and 2 at 3.17 Å)", "Si1": "2 Si at 2.32 Å, 1 Au at 2.39 Å and 6 Y (2 at 3.07 and 4 at 3.15 Å)", "Si2": "2 Si at 2.32 Å, 1 Au at 2.38 Å and 6 Y (2 at 3.07, 2 at 3.15 and 2 at 3.18 Å)"}, "lowest_mixture_of_other_formulas": [{"formula": "Y3Au2Si4", "space_group": "C2/m", "share_of_atoms": 0.75, "formation_energy_eV_per_atom": -0.88, "structure_is_from": "OQMD"}, {"formula": "Y3Si5", "space_group": "P-62c", "share_of_atoms": 0.222, "formation_energy_eV_per_atom": -0.725, "structure_is_from": "our own calculations"}, {"formula": "Si", "share_of_atoms": 0.028}], "energy_above_that_mixture_meV_per_atom": -25}, "notes_on_the_results": {"notes": ["The relaxed crystal is itself among the listed phases, one from OQMD.", "No lower state came from starting with parallel spins."]}, "run_times": {"relaxation_and_ground_state": ["The learned potential PET-MAD, first guess at the structure, which DFT may not use (12 atoms): 13 s on 4 vCPUs (AMD EPYC).", "Our DFT code, r²SCAN single point, 5 runs (12 atoms): from 11 s (36 k-points, spin-polarised) to 23 s (360 k-points) on 4 vCPUs (AMD EPYC), summing to 85 s.", "Our DFT code, r²SCAN relaxation (12 atoms, 192 k-points, 5 steps): 11 s on 16 vCPUs (AMD EPYC).", "Our DFT code, r²SCAN single point with band energies (12 atoms, 180 k-points, bands at 160 k-points): 14 s on 16 vCPUs (AMD EPYC).", "Our DFT code, r²SCAN single point with density of states (12 atoms, 75 k-points, 600-point k-mesh for the density of states): 9 s on 16 vCPUs (AMD EPYC).", "Our DFT code, r²SCAN+SOC single point with density of states (12 atoms, 75 k-points, 600-point k-mesh for the density of states): 23 s on 16 vCPUs (AMD EPYC).", "Together these used 22 vCPU-minutes."]}}